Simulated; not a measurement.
{"series": "Two layers of PtSe₂, antiparallel", "what_changes": "the density of added electrons", "about": "These values are gathered from the members' own records, and the series may have further members that aren't given here. A pair of members is compared in the methods that have both. The methods disagree on it if two put it in opposite orders, each by more than any stated margin, and it's otherwise too close to tell if one is within that margin. Signs are counted likewise. A percentage is null where the mean size is within the margin. Agreement between methods doesn't show that they're right.", "quantities": [{"quantity": "the potential's step in the first hollow (AbC AcB), in mV", "methods_and_checks": ["Plane-wave PAW DFT in VASP, for free-standing layers with static nuclei, each in its method's own structure. Each layer's type of structure is assumed, and it may never have been made in that form. A stacking's letters are its planes' sites from the bottom, with capitals for the anions and a space between layers. A step is the electrostatic potential in the vacuum above less that below. With carriers, r²SCAN+rVV10's steps are 38% off those measured in bilayers over one gate, and mostly too high. The atoms are held."], "members": [{"member": "−3×10¹³ electrons/cm²", "r²SCAN+rVV10": 75.0, "LDA": 107.5}, {"member": "−1×10¹³ electrons/cm²", "r²SCAN+rVV10": 78.7, "LDA": 109.0}, {"member": "−0.3×10¹³ electrons/cm²", "r²SCAN+rVV10": 80.0, "LDA": 109.4}, {"member": "0×10¹³ electrons/cm²", "r²SCAN+rVV10": 80.6, "LDA": 109.6}, {"member": "+0.3×10¹³ electrons/cm²", "r²SCAN+rVV10": 78.7, "LDA": 108.5}, {"member": "+1×10¹³ electrons/cm²", "r²SCAN+rVV10": 74.4, "LDA": 105.9}, {"member": "+3×10¹³ electrons/cm²", "r²SCAN+rVV10": 62.9, "LDA": 97.9}], "agreement": {"margin": 0.5, "all methods": {"on_each_member's_sign": {"agree": 7, "disagree": 0}, "on_each_pair's_order": {"agree": 17}}, "LDA against r²SCAN+rVV10": {"on_each_member's_sign": {"agree": 7, "disagree": 0}, "on_each_pair's_order": {"agree": 18, "disagree": 0}, "mean_difference": 31.1, "mean_absolute_difference_as_percent_of_the_mean_size": 41.0, "mean_absolute_difference_in_changes_between_members_as_percent_of_their_mean_size": 38.1}}}, {"quantity": "the energy of the bridge over the first hollow (AbC AcB), in meV per cell"}]}